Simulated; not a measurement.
{"material": "amorphous Al₀.₅Zr₀.₅O₁.₂₇N₀.₃₂ on monolayer MoTe₂", "family": "amorphous insulators on monolayer channels", "design": {"channel": "MoTe2", "host": "Al", "guest": "Zr", "share": 0.5, "nitrogen": 0.2}, "what": "band alignment of amorphous Al₀.₅Zr₀.₅O₁.₂₇N₀.₃₂ and monolayer MoTe₂, as the mean of 16 stacks", "method": "A stack is periodic, with one perfect trigonal prismatic sheet of 12 formula units between the two faces of a film of the insulator. The film was melted and quenched alone by the learned potential PET-MAD, with every mass set to 25 u, and four hydrogens on each face, which extra anions balance (two H₂O in an oxide). Restraints kept it within 21 Å, the anions apart, and each hydrogen on an anion near its face. That potential, with D3's dispersion, laid the sheet on the film and set the stack's height. Then r²SCAN+rVV10 relaxed its atoms for up to about eight steps at Γ, and r²SCAN at one other k-point lined up the sheet and the film's middle by the potentials at their atoms. The insulator's edges are medians over 6 cells of the glass alone, which PET-MAD quenched and r²SCAN relaxed. They are from PBE0 with 1/ε∞ of exact exchange, in one snapshot of PET-MAD's zero-point and 300 K vibrations. The sheet is cut from the 2H crystal, as r²SCAN+rVV10 relaxes that. Its edges are the free sheet's in HSE06, each moved as spin–orbit coupling moves r²SCAN's. The code is our DFT code, but for the crystal, the spin–orbit shifts and the glass's ε∞, which are VASP's. The optical permittivity is from r²SCAN in VASP.", "check_against_measurements": {"summary": "This method failed its check, against 20 barriers for holes by photoemission on MoS₂ and WS₂ of one or more layers. A change of insulator was 1.31 eV off (root mean square), where 0.5 was allowed and predicting no change gives 1.28. The values were 1.0 eV off, and the worst, one each of TiO₂ and ZnO, 2.5 eV. Three changes of channel on silica were 0.95 eV off, against 0.57. Six conduction edges by internal photoemission were from 0.4 eV too low to 1.4 eV too high. These figures are from before hydrogen was tethered to the anions in the melt. The channel's gap, which the barrier for electrons subtracts, is unchecked, as are the density, the permittivity and the bonds.", "properties": {}}, "caveats": ["The barriers rest on the dipoles of the film's faces, which the potential and the assumed amount of hydrogen set, and the standard errors leave that out. The potential feels no long-range field, and nothing keeps a film unpolarised. So a stack's barriers are for the film's middle, between faces whose own can differ by 2 eV. An insulator that is grown on a sheet may meet it quite differently, and its screening of the sheet's gap isn't included.", "A stack has a gap if r²SCAN gives it over 0.3 eV at its one k-point. The others are averaged in, and the mean is unsound if they are the majority.", "By our own rule, a cell is partly crystallised if its cations' strongest Bragg peak is over half a perfect crystal's. Glassy ones have 0.15 to 0.4 of it, and some lie between.", "The hybrid's gaps of these glasses can miss those of real films by about 2 eV either way. Silica's is 9.9 eV against a measured 8.9 (Afanas'ev and Stesmans, 2000).", "The quick quench leaves defects in some films, such as molecules of water, or silicon with under four anions."], "percent_of_stacks_with_a_gap": 93.75, "channel_gap_ev": 1.373, "values": {"electron_barrier_ev": 1.248, "hole_barrier_ev": 2.3, "insulator_gap_ev": 4.921, "density_g_cm3": 4.238, "optical_permittivity": 4.093}, "standard_errors_of_sampling": {"electron_barrier_ev": 0.101, "hole_barrier_ev": 0.091, "insulator_gap_ev": 0.059, "density_g_cm3": 0.024, "optical_permittivity": 0.031}, "standard_deviation_between_stacks_ev": 0.263, "with_the_glass_edges_from": {"r2scan": {"electron_barrier_ev": 0.765, "hole_barrier_ev": 1.368}, "hse06": {"electron_barrier_ev": 1.074, "hole_barrier_ev": 1.959}, "dielectric_dependent_pbe0_at_rest": {"electron_barrier_ev": 1.426, "hole_barrier_ev": 2.304}}, "partly_crystallised_but_counted_with_the_rest": {"stacks": "0 of 16", "cells_of_the_glass": "0 of 6"}, "estimate_for_four_sheets": {"how": "No such stack was calculated. Four free sheets' edges are placed by the potentials at their outermost sheet's atoms, in the monolayer's line-up. They are from a 6×6 k-mesh, which can widen the gap by about 0.1 eV.", "electron_barrier_ev": 1.268, "hole_barrier_ev": 2.293, "channel_gap_ev": 1.36}, "definitions": "The barrier for holes is the channel's valence edge less the insulator's, and that for electrons is the insulator's conduction edge less the channel's. By our own rule, the glass's valence edge passes over one filled level for every 20 anions, which in oxides usually puts it 0.2 to 0.7 eV under the highest, and with nitrogen can put it further. Its conduction edge passes over up to as many empty levels that are spread over fewer than ten atoms.", "run_times": ["r²SCAN and HSE06 on the channel in our DFT code, 2 runs (3 to 12 atoms): 17 to 235 s each on 16 vCPUs (AMD EPYC, Intel Xeon).", "melt, quench and vibrations of the glass with PET-MAD, 6 runs (114 atoms): 2,313 to 2,635 s each on 4 vCPUs (AMD EPYC).", "r²SCAN relaxation of the glass in our DFT code, 6 runs (114 atoms): 119 to 658 s each on 16 vCPUs (AMD EPYC).", "levels of the glass in our DFT code, once with HSE06 and twice with dielectric-dependent PBE0, 6 runs (114 atoms): 182 to 425 s each on 16 vCPUs (AMD EPYC, Intel Xeon).", "melt and quench of the film with PET-MAD, 16 runs (167 atoms): 1,622 to 3,018 s each on 4 vCPUs (AMD EPYC, Intel Xeon).", "relaxation of the sheet on the film with PET-MAD and D3, 16 runs (203 atoms): 505 to 821 s each on 4 vCPUs (AMD EPYC).", "r²SCAN+rVV10 relaxation of the stack in our DFT code, 16 runs (203 atoms): 122 to 221 s each on 16 vCPUs (AMD EPYC, Intel Xeon)."]}